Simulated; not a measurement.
{"formula": "Hf2N", "space_group": "P-3m1", "property": "relaxed structure and formation energy", "method": {"name": "r²SCAN", "program": "dft", "known_error": "On compounds other than oxides and halides in our tests, it missed measured formation enthalpies by 0.06 eV per atom and volumes by 1.6% on average. Its competing phases and elements may have used any of our builds. Put on one zero, their energies agreed within 0.13 meV per atom in nine of ten, but about one magnetic run in fifty ended in another state."}, "notes": ["A learned potential took the relaxation's first steps, and DFT finished it. No distortion of lower symmetry was looked for, except any that an order of spins or orbitals brings, so the crystal may be unstable against one.", "The values with spin–orbit coupling rest on a further run, with no atom moved. All the others leave it out.", "The hull is built from a list of measured and predicted phases of these elements, in the same method. Most of those were relaxed by a learned potential and then loosely by DFT, which in a few left the potential's cell as it was.", "In our tests the cohesive energies of 22 transition metals missed by 0.4 eV per atom on average, and a compound carries its elements' errors in proportion.", "The states at the Fermi level are averaged over about 0.1 eV.", "The formation energy is relative to hcp Hf and N₂ molecules."], "structure": {"cell": {"a": 3.224, "c": 5.165}, "sites": [["Hf", "2d", "1/3", "2/3", 0.2477], ["N", "1a", 0, 0, 0]], "relaxed_in": "r²SCAN", "before_relaxation": {"source": "a calculated one from the Alexandria database", "space_group": "P-3m1", "cell": {"a": 3.24, "c": 5.171}, "sites": [["Hf", "2d", "1/3", "2/3", 0.2457], ["N", "1a", 0, 0, 0]]}}, "values": {"formation_energy_eV_per_atom": -1.363, "energy_above_hull_meV_per_atom": 0, "cohesive_energy_eV_per_atom": 7.2, "band_gap_eV": 0.0, "states_at_fermi_level_per_eV_per_atom": 0.71, "unenhanced_sommerfeld_coefficient_mJ_per_K2_per_mol_of_atoms": 1.67, "density_g_per_cm3": 13.25, "volume_Å3_per_atom": 15.5, "magnetic_order": "none", "formation_energy_with_spin_orbit_eV_per_atom": -1.365, "band_gap_with_spin_orbit_eV": 0.0, "states_at_fermi_level_with_spin_orbit_per_eV_per_atom": 0.71, "dimensions_of_bonding": 3, "is_polar": false, "nearest_neighbours_Å": {"Hf–N": 2.26}, "neighbours": {"Hf": "3 N at 2.26 Å and 12 Hf (3 at 3.16, 3 at 3.20 and 6 at 3.22 Å)", "N": "6 Hf at 2.26 Å [NHf₆ octahedron]"}, "lowest_mixture_of_other_formulas": [{"formula": "Hf3N2", "space_group": "R-3m", "share_of_atoms": 0.556, "formation_energy_eV_per_atom": -1.608, "structure_is_from": "the Materials Project"}, {"formula": "Hf3N", "space_group": "P6_322", "share_of_atoms": 0.444, "formation_energy_eV_per_atom": -1.051, "structure_is_from": "Alexandria"}], "energy_above_that_mixture_meV_per_atom": -2}, "notes_on_the_results": {"notes": ["Through its 3 N, Hf shares edges with 3 Hf, and corners with 9 Hf (Hf–N–Hf 91 to 180°).", "Another structure of this formula, one from OQMD in space group Pnnm, lies 8 meV per atom above the crystal.", "No lower state came from starting with parallel spins. The first, coarse run had moments, which died in the relaxation."]}, "run_times": {"relaxation_and_ground_state": ["The learned potential PET-MAD, first guess at the structure, which DFT may not use (3 atoms): 15 s on 4 vCPUs (AMD EPYC).", "r²SCAN single point, 4 runs (3 atoms): from 4 s (240 k-points, spin-polarised) to 7 s (847 k-points, spin-polarised, light settings) on 4 vCPUs, summing to 24 s.", "r²SCAN relaxation (3 atoms, 972 k-points, spin-polarised, 5 steps): 16 s on 4 vCPUs (AMD EPYC).", "r²SCAN relaxation (3 atoms, 5,616 k-points, 6 steps): 12 s on 16 vCPUs (AMD EPYC).", "r²SCAN single point with band energies (3 atoms, 1,125 k-points, bands at 529 k-points): 7 s on 4 vCPUs (AMD EPYC).", "r²SCAN single point with density of states (3 atoms, 3,564 k-points): 10 s on 4 vCPUs (AMD EPYC).", "r²SCAN+SOC single point with density of states (3 atoms, 3,564 k-points): 16 s on 16 vCPUs (AMD EPYC).", "Together these used 12 vCPU-minutes."]}}